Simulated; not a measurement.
{"step": "Ru(hfac)2(CO)2* → Ru(CF3C(O)CC(CF3)O)(hfac)(CO)2* + H*", "covered_by": "Al*, 21 in the cell, or 13.2 a nm²", "abbreviations": {"hfac": "hexafluoroacetylacetonate, C5HO2F6"}, "face": "Ru(0001)", "about": "Part of a network of reactions for the thermal atomic layer deposition of Ru on itself. The slab was cut from the crystal at rev-vdW-DF2's lattice (a = 2.711, c = 4.276 Å), and is 6.4 Å thick, with its lowest 50% of atoms held. In rev-vdW-DF2's tests of this slab with Cl, CO and an adatom, a finer k-mesh than the energies' moved an energy of adsorption by up to 0.01 eV (0.5%), a wider cell (where the site was the same) by 0.01 eV (0.6%), and more held layers by 0.07 eV (3.3%), where the percentages are of those energies' mean size.", "method": "Plane-wave PAW DFT in our DFT code. rev-vdW-DF2 made the structures and vibrations, from starts that learned potentials proposed, and r²SCAN+rVV10, optB88-vdW and RPBE are single points on those structures. optB88-vdW is close kin to rev-vdW-DF2, so their agreement shows little. RPBE has no dispersion, so it binds large fragments too weakly, to the slab and to each other. A star marks what is adsorbed. Energies are electronic, with no zero-point energy unless they say so. PET-MAD ran with D3 dispersion. The slab is Ru100, with its lowest 50 atoms held, in a cell of 1.59 nm² by 30 Å, with a dipole correction. Its k-mesh is 2×2 shifted for structures and 3×3 shifted for energies, which are extrapolated from a Gaussian smearing of 0.2 eV. Each energy had a search for lower electronic states. rev-vdW-DF2's also tested for a magnet, and the other methods have spin only where it found one. In a bond or a structure the slab's atoms are marked (s) and the layer's (l), and z is from the slab's highest atom under the layer alone. Atoms count as bonded within 1.22 times the sum of their covalent radii plus 0.1 Å, and hollows of different stacking aren't told apart. Wavenumbers are with the slab held still, so by the reduced mass the stretch of a bond to one of its atoms is too low, by up to about half where that atom is much the lighter. The layer is held still too, so the stretch of a heavy atom's bond to one of its light atoms can be several times too low. The layer serves as the surface. Its atoms stay near their places in the lowest arrangement found in which all touch the slab, and none of the slab's moves by over about 1.8 Å. Each energy is taken against that layer alone. Whatever the equation names is added to the whole layer. Whether such a layer would form, or last at a process's temperature, isn't tested here. Each reactant and product is at its lowest found, in a cell of its own with the whole layer.", "the_layer_alone_in_rev-vdW-DF2": {"copies_by_their_bonds": {"Al to 3 Ru": 21}, "contacts_of_bonding_length_between_copies": {"Al–Al": 51}}, "search": "The learned potential PET-MAD began 18 scans and 40 guesses with the bonds half made, and refined the lowest. Another search began from a low pose of Ru(hfac)2(CO)2* that DFT had relaxed, and DFT also tried pulling that apart. DFT tried only the lowest few paths, and a lower one may exist. Moves between sites are taken to be faster than the step.", "known_errors": ["Against 15 barriers of small molecules on Ru, Rh, Ir and NiAl, derived from measurements (three are those of functionals that match molecular beams, one of them RPBE), the mean absolute error was 0.41 eV (46% of the mean size) in rev-vdW-DF2, 0.50 (55%) in r²SCAN+rVV10, 0.35 (39%) in optB88-vdW and 0.16 (18%) in RPBE. On average rev-vdW-DF2 put the 7 from the gas 0.56 eV (77%) too low, the 5 splittings on the surface 0.29 eV (31%) too low and the 3 recombinations 0.28 eV (22%) too high. In rev-vdW-DF2, 29 differences between them of over 0.2 eV (0.87 on average) were 58% off, and 86% had the right sign. So rev-vdW-DF2 missed our pass mark (0.2 eV and 25%, with differences under 50% off and 85% right in sign). RPBE met it. Trends between faces are barely tested. No measured case had a halogen, a precursor or a large ligand, or was on Mo or a silicide.", "In all 26 whole reactions that were checked against tabulated enthalpies (of metal halides, carbonyls and RuO₄), all four methods put the way from the gaseous precursor to the film too far uphill, by a mean 1.6 to 1.9 eV a molecule (47% to 57% of the mean size). Their spread doesn't show this error, and how it's shared among the steps is unknown.", "That check is of clean faces. Among spectators only two values were checked, water's binding among O on Ru and CO's barrier to burning among O on Rh (with 0.44 of a layer, against the measured 0.5), and the mean absolute error was 0.18 eV (20% of the mean size) in rev-vdW-DF2, 0.33 (37%) in r²SCAN+rVV10, 0.18 (21%) in optB88-vdW and 0.27 (30%) in RPBE. These are too few for a pass.", "A lower arrangement may exist. A fragment that is no step's reactant has seldom had such a start.", "Of 161 random states and tops on covered faces, a search twice as long from another seed found one lower by over 0.1 eV for 29 (18%), by 1.12 eV at most, and only a higher one for 25. It found one for 1 of the 2 that had none.", "In 14 random cases with no spin in the narrower cells, VASP's r²SCAN+rVV10 gave the saddles' heights over their two ends within 0.008 eV of this program's on average (1.0% of their mean size), and 0.04 eV at worst."], "outcome": "The top is a saddle that was converged on DFT's forces, with a negative curvature along its mode. DFT relaxations from its two sides gave the structures before and after it. Those could stop at 0.05 eV/Å, so either may be a shelf and no true minimum.", "top_above_the_reactants_eV": {"covered": {"rev-vdW-DF2": 1.37, "r²SCAN+rVV10": 1.54, "optB88-vdW": 1.37, "RPBE": 2.41, "range": "1.04 eV, 62% of their mean size (0.17 eV without RPBE)"}, "clean": {"rev-vdW-DF2": 1.19, "r²SCAN+rVV10": 1.27, "optB88-vdW": 1.27, "RPBE": 1.25}}, "top_above_the_free_molecule_eV": {"covered": {"rev-vdW-DF2": -1.52, "r²SCAN+rVV10": -2.1, "optB88-vdW": -1.86, "RPBE": 2.32, "range": "4.42 eV, 227% of their mean size (0.58 eV without RPBE)", "signs": "differ, but only by RPBE's"}, "clean": {"rev-vdW-DF2": -2.16, "r²SCAN+rVV10": -3.19, "optB88-vdW": -2.21, "RPBE": 2.28}}, "rise_of_the_top_from_the_clean_face_eV": {"rev-vdW-DF2": 0.64, "r²SCAN+rVV10": 1.09, "optB88-vdW": 0.35, "RPBE": 0.04, "range": "1.05 eV, 198% of their mean size (0.74 eV without RPBE)", "signs": "agree"}, "rates": {"about": "By transition-state theory, at kT/h over the highest in free energy of the top and the two sides, with no tunnelling, diffusion or count of equivalent paths. Where two fragments meet, a constant is per site, and is to be multiplied by both coverages. The adsorbate's atoms vibrate harmonically on a rigid slab, with imaginary modes and those under 50 cm⁻¹ raised to that, which understates the entropy of what is loosely bound. They leave out the layer's own vibrations and the entropy of its arrangements. The products apart have no energy here, so no rise to them is counted.", "°C": [200, 300, 400], "forward": {"rev-vdW-DF2_zero_point_change_to_the_top_eV": -0.28, "rev-vdW-DF2_prefactor_over_the_top_at_300_°C_per_s": "7.0e+12", "log10_rate_constant_per_s": {"rev-vdW-DF2": [1.1, 3.3, 4.8], "r²SCAN+rVV10": [-0.7, 1.8, 3.5], "optB88-vdW": [1.1, 3.2, 4.8], "RPBE": [-10.0, -5.9, -3.0], "range": [11.1, 9.2, 7.8], "range_without_RPBE": [1.8, 1.5, 1.3]}}, "from_the_gas": {"about": "Of an ideal gas that is trapped at every collision, and then either leaves or takes this step, on 15 sites a nm².", "collisions_per_site_and_s_at_10_Pa": [3400.0, 3100.0, 2800.0], "log10_chance_per_collision": {"rev-vdW-DF2": [0.0, 0.0, 0.0], "r²SCAN+rVV10": [0.0, 0.0, 0.0], "optB88-vdW": [0.0, 0.0, 0.0], "RPBE": [-29.7, -25.8, -23.0], "range": [29.7, 25.8, 23.0], "range_without_RPBE": [0.0, 0.0, 0.0]}}}, "in_rev-vdW-DF2": {"apart": {"Ru(hfac)2(CO)2*": "C to 1 Al (×2); O to 1 Al (×2); O to 2 Al"}, "along_the_path": {"before": {"eV_against_the_top_on_the_structures_mesh": -1.14, "parting_C8–H9_Å": 1.1, "bonded": "C to 1 Al (×4); O to 1 Al (×3)"}, "top": {"eV_against_the_top_on_the_structures_mesh": 0.0, "parting_C8–H9_Å": 1.68, "bonded": "C to 1 Al (×4); H to 1 Al; O to 1 Al (×3)"}, "after": {"eV_against_the_top_on_the_structures_mesh": -0.59, "parting_C8–H9_Å": 2.83, "bonded": "C to 1 Al (×4); H to 2 Al; O to 1 Al (×3)"}}, "at_the_top": {"bonds_to_the_slab_Å": {"C8–Al(l)": [2.05], "H9–Al(l)": [1.88], "C10–Al(l)": [2.05], "O11–Al(l)": [1.89], "O20–Al(l)": [1.85], "C21–Al(l)": [2.28], "C24–Al(l)": [2.3], "O25–Al(l)": [1.89]}, "own_bonds_Å": {"Ru1–C2": 1.84, "C2–O3": 1.15, "Ru1–C4": 1.87, "C4–O5": 1.15, "Ru1–O6": 2.08, "O6–C7": 1.29, "C7–C8": 1.4, "C8–C10": 1.5, "Ru1–O11": 2.15, "C10–O11": 1.48, "C10–C12": 1.54, "C12–F13": 1.38, "C12–F14": 1.35, "C12–F15": 1.36, "C7–C16": 1.53, "C16–F17": 1.34, "C16–F18": 1.37, "C16–F19": 1.36, "Ru1–O20": 2.22, "O20–C21": 1.42, "C21–C22": 1.42, "C22–C24": 1.42, "Ru1–O25": 2.15, "C24–O25": 1.42, "C24–C26": 1.53, "C26–F27": 1.36, "C26–F28": 1.35, "C26–F29": 1.36, "C21–C30": 1.53, "C30–F31": 1.35, "C30–F32": 1.35, "C30–F33": 1.36}, "bader_charge_e": -4.64, "bader_charges_e": {"Ru1": 1.25, "C2": 0.99, "O3": -1.08, "C4": 1.0, "O5": -1.08, "O6": -1.02, "C7": 0.72, "C8": -0.62, "C10": -0.11, "O11": -1.24, "C12": 1.67, "F13": -0.66, "F14": -0.62, "F15": -0.65, "C16": 1.73, "F17": -0.62, "F18": -0.64, "F19": -0.65, "O20": -1.26, "C21": 0.11, "C22": -0.07, "C24": 0.12, "O25": -1.23, "C26": 1.73, "F27": -0.62, "F28": -0.64, "F29": -0.66, "C30": 1.73, "F31": -0.62, "F32": -0.64, "F33": -0.67}, "work_function_eV": {"the_layer_alone": 4.56, "with_it": 5.08}, "wavenumbers_cm-1": "1143i 31 41 45 50 51 54 56 64 68 74 79 82 91 93 101 121 124 130 133 147 150 154 186 200 205 221 231 242 252 261 274 294 306 316 334 340 374 408 409 429 446 452 458 461 474 492 499 505 509 513 525 532 539 555 558 562 569 584 603 615 619 629 639 648 682 704 710 739 759 776 805 813 863 895 913 935 970 992 1027 1042 1051 1051 1062 1085 1088 1117 1131 1154 1173 1189 1209 1223 1292 1416 1436 1989 2050 3074", "structure_Å": "Ru1 0.00 0.00 5.08; C2 0.73 1.41 6.03; O3 1.22 2.27 6.60; C4 0.41 -1.03 6.59; O5 0.58 -1.51 7.62; O6 -1.90 -0.02 5.92; C7 -2.91 0.03 5.10; C8 -2.96 0.74 3.90; H9 -4.34 1.57 3.43; C10 -1.97 1.86 3.75; O11 -0.57 1.41 3.57; C12 -2.04 2.94 4.84; F13 -1.01 3.85 4.69; F14 -1.98 2.55 6.13; F15 -3.20 3.64 4.73; C16 -4.09 -0.82 5.60; F17 -4.14 -0.85 6.94; F18 -3.99 -2.11 5.16; F19 -5.28 -0.34 5.14; O20 -0.69 -1.66 3.77; C21 0.00 -2.87 4.01; C22 1.37 -2.80 4.39; H23 1.81 -3.69 4.85; C24 2.28 -1.73 4.11; O25 1.71 -0.45 3.87; C26 3.46 -1.64 5.08; F27 3.08 -1.31 6.34; F28 4.11 -2.83 5.17; F29 4.36 -0.69 4.72; C30 -0.83 -3.79 4.91; F31 -1.06 -3.25 6.13; F32 -0.23 -4.98 5.10; F33 -2.07 -4.02 4.38; Al(l) -3.54 0.08 2.06; Al(l) -5.17 2.61 2.09; Al(l) -2.48 2.63 1.92; Al(l) 0.23 2.26 2.08; Al(l) -1.08 -1.42 1.97; Al(l) 0.32 -3.89 1.99; Al(l) 2.99 -2.43 2.04; Al(l) 1.64 -0.05 2.02"}}, "notes": ["Ru(hfac)2(CO)2* is taken as it lands from the gas, with no full bond from its Ru to the slab. A form with one may be much lower, and may be the one in which it lands on another face."], "doubts": ["Some of these results are doubtful; see the notes after them."], "notes_on_the_results": {"doubts": ["Ru(hfac)2(CO)2* moves an atom of the slab or the layer by 1.42 Å, so it doesn't simply lie on the face as that was cut.", "In rev-vdW-DF2 1 of 5 starts of Ru(hfac)2(CO)2* didn't stay as they were. The lowest of those moved an atom of the surface by 2.3 Å, 0.39 eV below the given state, which may be short-lived.", "The top moves an atom of the slab or the layer by 1.15 Å, so it doesn't simply lie on the face as that was cut."]}, "run_times": ["a search for a fragment's layers with the learned potential PET-MAD (131 atoms): 2,350 s on 16 vCPUs (Intel Xeon).", "anneals by molecular dynamics, and relaxations with a learned potential, and not DFT (121 atoms): 147 s on one shared H100.", "relaxations with a learned potential, and not DFT (121 atoms): 2 s on one shared H100.", "rev-vdW-DF2 relaxation of a slab in our DFT code, 5 runs (121 atoms): 115 to 303 s each on 16 vCPUs (AMD EPYC, Intel Xeon).", "rev-vdW-DF2 single point on a slab in our DFT code, with a search for lower electronic states, 2 runs (121 atoms): 125 to 1,157 s each on 16 vCPUs (AMD EPYC, Intel Xeon).", "a search for a fragment's poses with the learned potential PET-MAD (154 atoms): 3,583 s on 16 vCPUs (AMD EPYC).", "a search for a step's saddles with the learned potential PET-MAD, 2 runs (154 atoms): 2,773 to 3,066 s each on 16 vCPUs (AMD EPYC, AMD EPYC 9755).", "rev-vdW-DF2 search for a saddle and its ends in our DFT code, with the learned potential PET-MAD choosing the steps, 3 runs (154 atoms): 1,564 to 3,383 s each on 16 vCPUs (AMD EPYC).", "a run of our DFT code that needed more memory, 2 runs (121 to 154 atoms): 422 to 495 s each on 16 vCPUs (AMD EPYC).", "rev-vdW-DF2 single point on a slab in our DFT code, with a search for lower electronic states, 2 runs (121 to 154 atoms): 595 to 833 s each on 32 vCPUs (AMD EPYC).", "r²SCAN+rVV10 single point on a slab in our DFT code, with a search for lower electronic states, 2 runs (121 to 154 atoms): 531 to 694 s each on 16 vCPUs (AMD EPYC, Intel Xeon).", "optB88-vdW single point on a slab in our DFT code, with a search for lower electronic states, 2 runs (121 to 154 atoms): 150 to 161 s each on 16 vCPUs (AMD EPYC).", "RPBE single point on a slab in our DFT code, with a search for lower electronic states, 2 runs (121 to 154 atoms): 103 to 157 s each on 16 vCPUs (AMD EPYC).", "rev-vdW-DF2 force constants of an adsorbate by finite differences in our DFT code, 6 runs (154 atoms): 1,423 to 3,218 s each on 16 vCPUs (AMD EPYC, Intel Xeon)."]}